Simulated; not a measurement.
{"film": "amorphous Nb₂O₅", "gas": "H₂O", "method": "Plane-wave PAW DFT in VASP 6.6.1, at Γ, in fixed periodic cells with one neutral molecule or atom of the gas. The learned potential PET-MAD-S 1.6, with D3, proposed the sites and paths, and chose the optimiser's steps. Any structure here was then relaxed on r²SCAN+rVV10's own forces, with a cutoff of 400 eV and VASP's standard PAW datasets for most non-metals. Those settings also gave the vibrations, and leave multiple bonds such as N₂'s about 1% too long. Energies are single points at those structures, with more accurate datasets and a cutoff of 600 eV, in r²SCAN+rVV10, rev-vdW-DF2, PBE0-D3(BJ) and r²SCAN. The last lacks long-range dispersion, and any of them may prefer another site or path than the first's. Spin is assumed to be absent. Energies have no zero-point or thermal term, unless they say so.", "cells": "The film is modelled by 6 periodic cells, with no surface, which were chosen from 8 for a low energy and a wide gap. First the learned potential PET-MAD-S 1.6 quenched them from the melt at a median of about 60 K/ps, with springs to keep hot anions from pairing. r²SCAN, in an earlier build of our DFT code, then aged each by keeping whichever of over 100 local disturbances lowered it, and r²SCAN+rVV10 relaxed it to zero stress. This case tried 5 of them, with their atoms relaxed again in VASP.", "check_against_measurements": "This case has no verdict of its own. r²SCAN+rVV10's medians, with zero-point energy, were compared with measurements by marks that were set beforehand. Plain, melt-quenched amorphous SiO₂ passes, against silica glass. For He, Ne, H₂, O₂, Ar and N₂ the barriers to diffusion are off by 0.11 eV (14%) on average, and the permeabilities, at 200 to 1,000 °C, by a factor of 5. With Kr too, the permeabilities' activation energies are off by 0.16 eV (19%). Ar's barriers are too high, and O₂'s and N₂'s too low. SiO₂ of ordinary density that was built by bond switching is too open: its permeabilities are about 30 times too high, and their activation energies just miss their mark of 25%. A looser set of four barriers to diffusion, whose real films may differ from these cells, is off by 44%, and misses its mark of 35%. He's in amorphous ZrSiO₄ is within 1%, and water's is too low by under 10% in SiO₂ and by about a quarter in porous SiCOH, but H₂'s in hydrogenated carbon is six times too high. Against membranes that probably have pores or defects, with no mark, the activation energies of He and H₂ in SiC:H are six to eight times too high, and in the most methylated SiCOH, He's is about 20% too high and CO₂'s a third of the measured one. So a deposited film may pass a gas far more easily than these cells do.", "known_errors": "These are of the barrier to permeation in r²SCAN+rVV10, with percentages of the values' mean size. A case's cells scatter by 0.42 eV (37%) on average, as a standard deviation, so a median of five is itself rough. In cells of 22 films, nearly all of light elements, eight k-points or single points in a second code (our DFT code) each moved it by under 0.01 eV (under 1%) on average. Relaxing at the final settings moved it by 0.02 eV (1%), mostly through one cell that fell by a fifth. In the learned potential, eight copies of the cell with one molecule lowered it by 0.04 eV (3%) on average, and by up to 0.12 eV, in the 20 that converged. A harder search from another seed gave the same value, to 0.03 eV, in 24 of 28 cells, a lower one in two, a higher one in one, and no path in one. ", "film_alone": {"atoms_in_a_cell": {"Nb": 30, "O": 75}, "density_g_per_cm3": 4.39, "median_gap_at_Γ_eV": {"r²SCAN+rVV10": 3.18, "rev-vdW-DF2": 2.82, "PBE0-D3(BJ)": 4.95, "r²SCAN": 3.19}}, "definitions": "A cell's path is the lowest that was found on which the gas can go on without end, in any one direction, through the periodic film. A window is a narrow place between two voids, and a top is a maximum of the energy along a path. The barrier to permeation is the highest top's energy minus the free gas's, and is negative where the whole path lies below that. The barrier to diffusion is that top's energy minus the cell's lowest site's, for a gas that has come to equilibrium among the sites. The gas has to stay whole, with no new covalent bond, though it may bind to a metal's ion, and H₂O, NH₃, HF and H₂ to any cation. Nothing here includes pinholes, cracks, grain boundaries, pores wider than a cell or transport after a reaction, any of which can carry far more in a real film. The potential searched the windows, dropping any hop in which the gas reacts, and it alone shows that a path joins up. DFT converged those of its tops that could be the highest, and their rivals, and then relaxed to both sides of the highest. A ring is a loop of the film's bonds at that top. The gas is followed in straight lines from the top to the minima on both sides, and may cross the smallest ring well before or after the top, which counts only if that ring is still whole. A larger ring is also named if one was found around the gas at the top. A top's lowest vibration is taken for the one along the path, and is left out. The gas's vibrations are harmonic, with the film held. One whose force constant is negative or under 0.05 eV/Å² is listed as soft, and is raised to that wherever it's used. The film's strain energy is that of its atoms as they stand, with the gas taken away, minus the relaxed film's. Two of the film's atoms count as bonded up to 0.33 Å beyond their covalent radii's sum, but not a metal to a metal, Si or Ge, nor two cations that only share an edge. A bond is listed as broken or made only if their distance also changes by more than 0.5 Å.", "cells_with_a_value": 5, "doubts": ["Some of these results are doubtful; see the notes after them."], "median_barrier_to_permeation_eV": {"r²SCAN+rVV10": 0.08, "rev-vdW-DF2": 0.22, "PBE0-D3(BJ)": 0.23, "r²SCAN": 0.33}, "methods_with_dispersion_agree_on_that": {"on_the_sign": true, "spread_eV": 0.15, "as_a_percent_of_r²SCAN+rVV10's": 188}, "median_barrier_to_diffusion_eV": {"r²SCAN+rVV10": 1.4, "rev-vdW-DF2": 1.33, "PBE0-D3(BJ)": 1.49, "r²SCAN": 1.41}, "r²SCAN+rVV10's_medians_with_the_gas's_zero-point_energy_eV": {"permeation": 0.19, "diffusion": 1.4}, "rough_permeability": {"about": "By transition-state theory at each cell's highest top alone: (kT/h) × (q_top/q_gas) × exp(−E/kT) × L²/(3V) ÷ RT. E is the barrier to permeation with no zero-point energy, L the path's repeat and V the cell's volume. q_top is the partition function of the gas's vibrations there, less the lowest, and q_gas the free ideal gas's in a unit volume, both from the bottoms of their wells. Every method takes r²SCAN+rVV10's vibrations. For a dilute gas, the flux through a film is this times the difference in pressure, divided by the thickness. It leaves out other paths and tops, tunnelling, the film's own motion and any change in the film on heating. It's therefore uncertain by a power of ten at best, and by many where the barrier is high, the film is cold or the cells differ. At 25 °C the median cell's lowest site would be half full at about 1e-8 Pa, above which the gas isn't dilute and this may not hold.", "median_log10_of_mol_per_m_s_Pa": {"25 °C": {"r²SCAN+rVV10": -18.5, "rev-vdW-DF2": -20.9, "PBE0-D3(BJ)": -21.1, "r²SCAN": -22.7}, "200 °C": {"r²SCAN+rVV10": -17.5, "rev-vdW-DF2": -19.0, "PBE0-D3(BJ)": -19.2, "r²SCAN": -20.1}, "400 °C": {"r²SCAN+rVV10": -17.0, "rev-vdW-DF2": -18.0, "PBE0-D3(BJ)": -18.1, "r²SCAN": -18.8}}, "r²SCAN+rVV10's_in_each_cell": {"25 °C": [-23.9, -26.8, -18.5, -17.7, -10.1], "200 °C": [-21.0, -22.9, -17.5, -16.9, -12.2], "400 °C": [-19.4, -20.8, -17.0, -16.4, -13.2]}}, "by_cell": {"cell 1": {"search": "The potential tried 71 windows and relaxed 117 hops among 96 sites, in 72,050 force calls. The path repeats after 11.4 Å. DFT was run at 8 of its 17 tops, and at 5 of rival paths.", "highest_top": {"energy_above_the_free_gas_eV": {"r²SCAN+rVV10": 0.39, "rev-vdW-DF2": 0.55, "PBE0-D3(BJ)": 0.57, "r²SCAN": 0.67}, "r²SCAN+rVV10": {"it_is": "a converged saddle", "zero-point_energy_above_the_free_gas's_eV": 0.12, "gas's_wavenumbers_per_cm": [340, 380, 410, 520, 690, 1560, 3620, 3680], "gas's_bonds_Å": [0.976, 0.976], "nearest_contacts_Å": "H···O 2.17, H···O 2.22, O···Nb 2.29, O···O 2.44, O···Nb 2.47, H···O 2.47", "gas's_Bader_charge": 0.07, "from_its_centre_to_the_untouched_film's_nearest_atom_Å": 1.65, "film's_largest_move_Å": "O 1.17", "film's_strain_energy_eV": 1.36, "part_of_that_which_stays_once_the_film_is_relaxed_without_the_gas_eV": 0.09, "film's_bonds_changed": {"broken": {"Nb–O": 2}, "made": {"Nb–O": 1}}, "gas's_atoms_from_its_centre_Å": "O 0.00 0.06 0.03; H -0.56 -0.24 -0.71; H 0.54 -0.72 0.25", "film's_atoms_within_4_Å_of_that_centre": "O -1.08 -1.18 1.70; Nb -0.87 0.90 1.97; O 1.96 0.34 -1.46; O 0.25 2.30 0.97; Nb 1.26 2.10 -0.57; O 0.36 -1.76 -1.97; O -0.07 2.07 -1.91; O -2.43 1.27 1.19; O 1.15 0.59 2.70; O 2.13 -2.57 -0.39; O -1.06 -3.22 -0.14; Nb 2.58 -1.29 -1.85; O -2.23 0.31 -2.78; Nb -1.71 -2.84 1.71; O 3.22 1.92 0.02; Nb 0.54 -3.62 -1.09; O -3.52 -1.26 -1.00; Nb -0.86 -1.43 -3.58; O -0.01 0.22 -3.96; O -1.44 -0.05 3.72"}}, "barrier_to_diffusion_eV": {"r²SCAN+rVV10": 1.32, "rev-vdW-DF2": 1.31, "PBE0-D3(BJ)": 1.34, "r²SCAN": 1.33}, "the_step_across_that_top_in_r²SCAN+rVV10": {"gas's_move_Å": 2.7, "film's_largest_move_Å": 1.3, "smallest_ring_found_that_the_gas_passes_through": "Nb₅O₅", "top_above_the_minima_on_its_two_sides,_at_the_relaxations'_settings_eV": [0.51, 1.09]}}, "cell 2": {"search": "The potential tried 70 windows and relaxed 141 hops among 106 sites, in 78,955 force calls. The path repeats after 11.4 Å. DFT was run at 3 of its 14 tops, and at 18 of rival paths. It found a dip beside the highest, and so searched on beyond that.", "highest_top": {"energy_above_the_free_gas_eV": {"r²SCAN+rVV10": 0.56, "rev-vdW-DF2": 0.75, "PBE0-D3(BJ)": 0.65, "r²SCAN": 0.81}, "r²SCAN+rVV10": {"it_is": "a converged saddle", "zero-point_energy_above_the_free_gas's_eV": 0.12, "gas's_wavenumbers_per_cm": [300, 320, 470, 820, 990, 1580, 3180, 3590], "gas's_bonds_Å": [0.976, 0.994], "nearest_contacts_Å": "H···O 1.61, H···O 1.77, H···O 2.25, H···O 2.46, H···O 2.47, H···O 2.50", "gas's_Bader_charge": 0.04, "from_its_centre_to_the_untouched_film's_nearest_atom_Å": 1.97, "film's_largest_move_Å": "O 0.47", "film's_strain_energy_eV": 0.95, "film's_bonds_changed": "none", "gas's_atoms_from_its_centre_Å": "O 0.03 0.02 -0.06; H 0.41 -0.64 0.54; H -0.84 0.27 0.35", "film's_atoms_within_4_Å_of_that_centre": "O 1.41 -0.21 1.95; Nb 1.69 1.51 1.16; O 1.91 1.52 -0.79; O -2.27 0.77 0.91; O -1.69 -1.75 0.84; O 0.55 -2.10 -1.45; O -1.84 -0.37 -1.84; O 0.00 2.42 1.21; Nb -1.27 -2.14 -1.08; O 0.54 0.10 -3.08; Nb -1.90 2.56 1.27; Nb 1.79 1.62 -2.61; Nb -1.32 0.65 -3.28; O 0.64 -2.68 2.38; Nb -3.26 -0.94 1.53; Nb 0.75 -1.10 3.53; O 2.84 -0.26 -2.48; O -0.15 2.45 -2.92; O -1.73 3.36 -0.63"}}, "barrier_to_diffusion_eV": {"r²SCAN+rVV10": 1.7, "rev-vdW-DF2": 1.65, "PBE0-D3(BJ)": 1.63, "r²SCAN": 1.68}, "the_step_across_that_top_in_r²SCAN+rVV10": {"gas's_move_Å": 0.9, "film's_largest_move_Å": 0.5, "top_above_the_minima_on_its_two_sides,_at_the_relaxations'_settings_eV": [0.6, 0.28]}}, "cell 3": {"search": "The potential tried 72 windows and relaxed 88 hops among 63 sites, in 58,643 force calls. The path repeats after 11.9 Å. DFT was run at 2 of its 9 tops, and at 3 of rival paths. It found a dip beside the highest, and so searched on beyond that.", "highest_top": {"energy_above_the_free_gas_eV": {"r²SCAN+rVV10": 0.08, "rev-vdW-DF2": 0.22, "PBE0-D3(BJ)": 0.23, "r²SCAN": 0.33}, "r²SCAN+rVV10": {"it_is": "a converged saddle", "zero-point_energy_above_the_free_gas's_eV": 0.11, "gas's_wavenumbers_per_cm": [200, 380, 450, 600, 740, 1610, 3420, 3720], "gas's_bonds_Å": [0.97, 0.981], "nearest_contacts_Å": "H···O 1.69, H···O 2.10, H···O 2.17, O···Nb 2.17, O···O 2.38, H···O 2.72", "gas's_Bader_charge": 0.06, "from_its_centre_to_the_untouched_film's_nearest_atom_Å": 1.93, "film's_largest_move_Å": "O 0.46", "film's_strain_energy_eV": 1.2, "film's_bonds_changed": "none", "gas's_atoms_from_its_centre_Å": "O 0.03 0.02 0.05; H -0.83 -0.42 0.08; H 0.32 0.09 -0.89", "film's_atoms_within_4_Å_of_that_centre": "Nb 1.29 -0.02 1.83; O -0.58 -0.48 2.24; O 2.38 0.33 0.32; O 0.25 0.37 -2.55; O -1.27 -2.46 0.34; O 0.30 2.81 -0.84; O -2.40 0.74 -1.83; O 0.42 -2.52 -1.97; O 1.82 -1.73 2.25; Nb -1.57 -2.09 2.16; O 1.07 1.74 2.74; Nb 0.73 2.24 -2.70; O 2.94 -1.36 -1.60; Nb -1.33 -0.37 -3.40; Nb 3.52 0.39 -1.20; O 2.68 2.00 -1.95; O -2.19 -1.87 -2.61; Nb -1.11 -3.57 -1.37"}}, "barrier_to_diffusion_eV": {"r²SCAN+rVV10": 1.4, "rev-vdW-DF2": 1.33, "PBE0-D3(BJ)": 1.49, "r²SCAN": 1.41}, "the_step_across_that_top_in_r²SCAN+rVV10": {"gas's_move_Å": 0.7, "film's_largest_move_Å": 0.2, "top_above_the_minima_on_its_two_sides,_at_the_relaxations'_settings_eV": [0.05, 0.04]}}, "cell 4": {"search": "The potential tried 71 windows and relaxed 106 hops among 77 sites, in 71,580 force calls. The path repeats after 16.9 Å. DFT was run at 7 of its 16 tops, and at 8 of rival paths.", "highest_top": {"energy_above_the_free_gas_eV": {"r²SCAN+rVV10": 0.06, "rev-vdW-DF2": 0.21, "PBE0-D3(BJ)": 0.2, "r²SCAN": 0.3}, "r²SCAN+rVV10": {"it_is": "a converged saddle", "zero-point_energy_above_the_free_gas's_eV": 0.1, "gas's_wavenumbers_per_cm": [250, 290, 420, 540, 650, 1620, 3460, 3710], "gas's_bonds_Å": [0.971, 0.98], "nearest_contacts_Å": "H···O 1.68, H···O 1.88, H···O 2.47, O···O 2.49, O···Nb 2.76, H···O 2.84", "gas's_Bader_charge": 0.0, "from_its_centre_to_the_untouched_film's_nearest_atom_Å": 2.13, "film's_largest_move_Å": "O 0.43", "film's_strain_energy_eV": 0.62, "film's_bonds_changed": "none", "gas's_atoms_from_its_centre_Å": "O 0.01 0.02 -0.06; H 0.72 -0.28 0.52; H -0.80 0.00 0.49", "film's_atoms_within_4_Å_of_that_centre": "O -2.32 -0.62 0.85; O 0.89 0.60 -2.32; O 1.35 2.10 0.68; O 2.21 -0.52 1.64; Nb 1.18 2.17 -1.33; O -1.89 -0.70 -2.11; O 0.25 1.17 2.92; Nb -2.96 -1.36 -0.83; O 2.81 -1.58 -1.00; Nb -0.23 -0.55 -3.36; O 0.96 -3.31 -0.17; O -0.26 3.18 -1.38; O -0.12 -2.39 -2.71; O -1.38 3.24 1.03; Nb 0.40 3.10 1.95; O -1.88 -3.20 -0.50; Nb 3.69 -0.88 0.53; Nb 1.81 0.10 3.41"}}, "barrier_to_diffusion_eV": {"r²SCAN+rVV10": 1.54, "rev-vdW-DF2": 1.51, "PBE0-D3(BJ)": 1.63, "r²SCAN": 1.55}, "the_step_across_that_top_in_r²SCAN+rVV10": {"gas's_move_Å": 2.5, "film's_largest_move_Å": 1.1, "smallest_ring_found_that_the_gas_passes_through": "Nb₈O₈", "top_above_the_minima_on_its_two_sides,_at_the_relaxations'_settings_eV": [0.52, 0.5]}}, "cell 5": {"search": "The potential tried 74 windows and relaxed 107 hops among 70 sites, in 71,098 force calls. The path repeats after 11.8 Å. DFT was run at 4 of its 14 tops, and at 6 of rival paths.", "highest_top": {"energy_above_the_free_gas_eV": {"r²SCAN+rVV10": -0.41, "rev-vdW-DF2": -0.29, "PBE0-D3(BJ)": -0.33, "r²SCAN": -0.2}, "r²SCAN+rVV10": {"it_is": "a converged saddle", "zero-point_energy_above_the_free_gas's_eV": 0.1, "gas's_wavenumbers_per_cm": [210, 240, 500, 640, 780, 1600, 3350, 3640], "gas's_bonds_Å": [0.975, 0.986], "nearest_contacts_Å": "H···O 1.65, H···O 1.91, O···O 2.66, H···O 2.90, H···O 3.03, O···Nb 3.11", "gas's_Bader_charge": 0.0, "from_its_centre_to_the_untouched_film's_nearest_atom_Å": 2.38, "film's_largest_move_Å": "Nb 0.79", "film's_strain_energy_eV": 0.65, "film's_bonds_changed": {"broken": {"Nb–O": 1}, "made": {"Nb–O": 1}}, "gas's_atoms_from_its_centre_Å": "O 0.03 -0.05 0.02; H -0.35 0.10 -0.86; H -0.16 0.75 0.56", "film's_atoms_within_4_Å_of_that_centre": "O -0.26 2.03 1.59; O 0.74 -2.07 1.61; O -1.15 0.57 -2.54; O 2.38 0.10 1.79; O 2.54 0.48 -1.66; Nb 3.07 0.63 0.15; Nb -1.01 -2.14 2.16; O 3.23 -1.72 0.08; O -2.24 -2.88 0.90; O 2.86 2.51 0.42; O -2.45 -1.00 2.80; Nb 2.60 -1.82 2.23"}}, "barrier_to_diffusion_eV": {"r²SCAN+rVV10": 1.1, "rev-vdW-DF2": 1.09, "PBE0-D3(BJ)": 1.05, "r²SCAN": 1.1}, "the_step_across_that_top_in_r²SCAN+rVV10": {"gas's_move_Å": 2.3, "film's_largest_move_Å": 0.9, "smallest_ring_found_that_the_gas_passes_through": "Nb₁₀O₁₀", "top_above_the_minima_on_its_two_sides,_at_the_relaxations'_settings_eV": [1.12, 0.67]}}}, "notes_on_the_results": {"doubts": ["The gas broke up or bonded to the film in 64 of the learned potential's 1210 relaxations to a site, and in r²SCAN+rVV10's runs at 2 of 78 sites and tops. Those runs are left out. Many starts force it into tight places, so that share isn't a likelihood. Such a reaction could hold it more tightly, or carry it through in another form. A path also has to go round any hop in which it reacts, which can make the barrier far higher.", "In cell 1, r²SCAN+rVV10 confirmed no saddle at 1 of the path's tops, and slid well aside and below the proposal there, so the value may be too low.", "The search in cell 1 stopped at its limit, so a lower path is more likely to have been missed there.", "In r²SCAN+rVV10 the gas stops in a dip beside cell 2's highest top, and the top beyond that dip wasn't found, so the value is only a lower bound for that path.", "The search in cell 2 stopped at its limit, so a lower path is more likely to have been missed there.", "At cell 2's lowest site, the film has settled 0.04 eV below its first form, even with the gas taken out, so that energy counts from the settled film.", "At cell 4's highest top, the film's relaxation with the gas taken out failed, so that energy may include a settling of the film's own.", "The search in cell 4 stopped at its limit, so a lower path is more likely to have been missed there.", "The search in cell 5 stopped at its limit, so a lower path is more likely to have been missed there."]}, "run_times": ["r²SCAN+rVV10 relaxation and vibrations of the free gas, in VASP (3 atoms): 507 s on 16 vCPUs (Intel Xeon).", "single points in r²SCAN+rVV10, then rev-vdW-DF2, then r²SCAN, then PBE0-D3(BJ), in VASP, 17 runs (3 to 108 atoms): 158 to 6,304 s each on 16 vCPUs (AMD EPYC, Intel Xeon).", "r²SCAN+rVV10 relaxation of the film alone, in VASP, 10 runs (105 atoms): 845 to 3,451 s each on 16 vCPUs (AMD EPYC, Intel Xeon).", "the search for sites and paths with the learned potential PET-MAD-S 1.6, 5 runs (108 atoms): 9,687 to 11,964 s each on 16 vCPUs (AMD EPYC).", "r²SCAN+rVV10 relaxation of the gas at a site, in VASP, 14 runs (108 atoms): 429 to 2,137 s each on 16 vCPUs (AMD EPYC, Intel Xeon).", "r²SCAN+rVV10 search for the saddle at a top, in VASP, 66 runs (108 atoms): 655 to 8,020 s each on 16 vCPUs (AMD EPYC, Intel Xeon).", "r²SCAN+rVV10 second search for a saddle, with the electrons converged to 1e-7 eV, in VASP, 7 runs (108 atoms): 1,245 to 4,349 s each on 16 vCPUs (AMD EPYC, Intel Xeon).", "r²SCAN+rVV10 relaxations from both sides of the highest top, in VASP, 5 runs (108 atoms): 1,838 to 4,886 s each on 16 vCPUs (AMD EPYC, Intel Xeon).", "single points in r²SCAN+rVV10, in VASP, 10 runs (105 atoms): 513 to 895 s each on 16 vCPUs (AMD EPYC, Intel Xeon).", "r²SCAN+rVV10 vibrations of the gas in the held film, in VASP, 10 runs (108 atoms): 1,572 to 3,236 s each on 16 vCPUs (AMD EPYC, Intel Xeon).", "a relaxation of the film alone, in VASP, with no result: 2,465 s on 16 vCPUs (Intel Xeon)."]}